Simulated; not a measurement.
{"formula": "SrGd2O4", "space_group": "Pnma", "property": "phonon spectrum", "method": {"name": "harmonic phonons by finite displacements in r²SCAN", "program": "The DFT code for the forces and phonopy 4.13 for the interpolation, with our own scripts for the force constants and sums", "known_error": "In our tests of r²SCAN on magnetic insulators, mostly with a U, the highest optical frequency at Γ, without any longitudinal shift, was typically 1% from the measured one and at worst 35% (17 crystals), and the entropy, which lacks the spins' part, up to 22% too low (4)."}, "notes": ["The force constants are from frozen waves at 12 distinct wavevectors, on a superlattice that is at least 13 Å across.", "The LO–TO splitting is from Born charges and ε∞ found by perturbation theory with PBEsol, on the crystal as relaxed in PBEsol, so the longitudinal modes and the highest frequency are less sure than the rest.", "The sums over the modes are given whether or not the crystal survives to each temperature, and leave out anharmonicity, thermal expansion and the spins' part.", "An instability between the calculated wavevectors could be missed, as could a weak one to a uniform strain.", "The Debye temperature is that of a Debye spectrum with the same mean frequency, and can lie far from the usual one, which rests on the sound waves.", "The dispersion's lines are in the reciprocal axes of the conventional cell, and run from Γ up to the wave that doubles the primitive cell. A point with * is interpolated, which is least sure for the lowest branches, and can make a real mode imaginary. At ζ = 0 the longitudinal modes have their shift for that direction.", "Wavevectors q are in the reciprocal axes of the conventional cell.", "The remaining notes are on the crystal's structure and ground state.", "The gap in r²SCAN is typically 20 to 30% too narrow, by our tests.", "r²SCAN can choose the wrong magnetic order, or give one to a crystal that really has none."], "structure": {"cell": {"a": 10.13, "b": 3.47, "c": 12.055}, "sites": [["Sr", "4c", 0.2507, 0.25, 0.1487], ["Gd", "4c", 0.4177, 0.25, 0.3888], ["Gd", "4c", 0.4255, 0.25, 0.8876], ["O", "4c", 0.0094, 0.25, 0.284], ["O", "4c", 0.1302, 0.25, 0.5185], ["O", "4c", 0.2145, 0.25, 0.8195], ["O", "4c", 0.4274, 0.25, 0.5793]], "relaxed_in": "r²SCAN", "starting_structure": "a measured one from the Crystallography Open Database"}, "values": {"has_imaginary_modes": false, "highest_frequency_cm-1": 604, "optical_frequencies_at_gamma_cm-1": [53, 57, 59, 70, 71, 72, 73, 78, 80, 85, 85, 87, 91, 95, 97, 99, 100, 107, 109, 118, 120, 126, 136, 140, 141, 156, 158, 159, 173, 173, 179, 184, 190, 190, 193, 209, 225, 234, 241, 254, 256, 256, 261, 263, 266, 272, 273, 274, 284, 289, 290, 311, 315, 319, 329, 330, 340, 342, 342, 361, 364, 389, 393, 404, 408, 409, 410, 410, 411, 414, 450, 455, 457, 459, 518, 525, 536, 574, 582, 589, 601], "frequencies_at_zone_boundary_cm-1": {"q = (0, 0, 1/2)": [36, 36, 39, 39, 68, 68, 70, 70, 78, 78, 78, 78, 83, 83, 87, 87, 87, 87, 91, 91, 104, 104, 117, 117, 133, 133, 146, 146, 156, 156, 171, 171, 180, 180, 184, 184, 191, 191, 223, 223, 241, 241, 248, 248, 262, 262, 270, 270, 271, 271, 287, 287, 300, 300, 317, 317, 328, 328, 341, 341, 352, 352, 364, 364, 406, 406, 407, 407, 408, 408, 410, 410, 453, 453, 457, 457, 515, 515, 537, 537, 581, 581, 604, 604], "q = (1/2, 0, 0)": [41, 41, 42, 42, 65, 65, 70, 70, 71, 71, 76, 76, 84, 84, 89, 89, 91, 91, 103, 103, 103, 103, 121, 121, 132, 132, 148, 148, 155, 155, 162, 162, 177, 177, 190, 190, 196, 196, 209, 209, 236, 236, 253, 253, 268, 268, 273, 273, 276, 276, 282, 282, 317, 317, 322, 322, 324, 324, 341, 341, 344, 344, 370, 370, 385, 385, 408, 408, 409, 409, 410, 410, 450, 450, 458, 458, 522, 522, 539, 539, 580, 580, 594, 594], "q = (1/2, 0, 1/2)": [54, 54, 55, 55, 56, 56, 60, 60, 77, 77, 79, 79, 81, 81, 93, 93, 94, 94, 101, 101, 102, 102, 118, 118, 126, 126, 134, 134, 159, 159, 164, 164, 181, 181, 192, 192, 199, 199, 213, 213, 240, 240, 247, 247, 266, 266, 276, 276, 279, 279, 281, 281, 315, 315, 317, 317, 321, 321, 341, 341, 352, 352, 368, 368, 390, 390, 408, 408, 409, 409, 410, 410, 451, 451, 458, 458, 520, 520, 537, 537, 585, 585, 593, 593], "q = (0, 1/2, 0)": [80, 80, 86, 86, 91, 91, 91, 91, 107, 107, 112, 112, 118, 118, 123, 123, 126, 126, 126, 126, 150, 150, 154, 154, 165, 165, 166, 166, 175, 175, 194, 194, 197, 197, 199, 199, 210, 210, 215, 215, 259, 259, 270, 270, 272, 272, 275, 275, 301, 301, 303, 303, 318, 318, 332, 332, 347, 347, 352, 352, 363, 363, 367, 367, 374, 374, 389, 389, 398, 398, 406, 406, 419, 419, 431, 431, 520, 520, 520, 520, 529, 529, 537, 537], "q = (1/2, 1/2, 0)": [80, 80, 80, 80, 93, 93, 93, 93, 107, 107, 107, 107, 122, 122, 122, 122, 130, 130, 130, 130, 152, 152, 152, 152, 167, 167, 167, 167, 180, 180, 180, 180, 201, 201, 201, 201, 213, 213, 213, 213, 260, 260, 260, 260, 282, 282, 282, 282, 303, 303, 303, 303, 316, 316, 316, 316, 356, 356, 356, 356, 366, 366, 366, 366, 377, 377, 377, 377, 409, 409, 409, 409, 418, 418, 418, 418, 521, 521, 521, 521, 533, 533, 533, 533], "q = (0, 1/2, 1/2)": [81, 81, 84, 84, 89, 89, 90, 90, 114, 114, 116, 116, 117, 117, 120, 120, 120, 120, 129, 129, 149, 149, 152, 152, 163, 163, 171, 171, 176, 176, 189, 189, 199, 199, 200, 200, 211, 211, 214, 214, 258, 258, 269, 269, 272, 272, 276, 276, 299, 299, 303, 303, 330, 330, 337, 337, 337, 337, 347, 347, 366, 366, 367, 367, 384, 384, 390, 390, 390, 390, 404, 404, 420, 420, 431, 431, 518, 518, 524, 524, 526, 526, 539, 539], "q = (1/2, 1/2, 1/2)": [83, 83, 83, 83, 88, 88, 88, 88, 114, 114, 114, 114, 122, 122, 122, 122, 126, 126, 126, 126, 149, 149, 149, 149, 170, 170, 170, 170, 179, 179, 179, 179, 200, 200, 200, 200, 213, 213, 213, 213, 260, 260, 260, 260, 281, 281, 281, 281, 307, 307, 307, 307, 316, 316, 316, 316, 348, 348, 348, 348, 370, 370, 370, 370, 381, 381, 381, 381, 410, 410, 410, 410, 414, 414, 414, 414, 520, 520, 520, 520, 534, 534, 534, 534]}, "dispersion_cm-1": {"(ζ, 0, 0)": {"ζ = 0": [0, 0, 0, 57, 59, 62, 70, 71, 72, 73, 77, 80, 85, 85, 87, 91, 95, 97, 99, 100, 107, 109, 118, 120, 133, 136, 140, 156, 156, 158, 159, 173, 173, 179, 184, 189, 190, 193, 212, 225, 234, 241, 254, 256, 261, 263, 266, 270, 272, 274, 284, 289, 290, 311, 315, 319, 329, 329, 340, 342, 342, 361, 364, 374, 389, 393, 404, 408, 409, 410, 410, 411, 450, 454, 457, 459, 513, 525, 529, 536, 576, 582, 589, 601], "ζ = 1/4*": [22, 22, 36, 56, 56, 65, 68, 69, 70, 72, 80, 81, 86, 86, 86, 88, 94, 98, 99, 103, 104, 106, 115, 118, 135, 140, 144, 148, 152, 156, 164, 171, 174, 175, 184, 191, 192, 198, 205, 221, 234, 239, 253, 254, 265, 265, 268, 269, 276, 280, 281, 287, 302, 314, 316, 318, 327, 329, 340, 342, 344, 361, 364, 366, 389, 390, 406, 408, 409, 410, 410, 411, 449, 452, 457, 459, 517, 524, 533, 538, 577, 581, 590, 598], "ζ = 1/2": [41, 41, 42, 42, 65, 65, 70, 70, 71, 71, 76, 76, 84, 84, 89, 89, 91, 91, 103, 103, 103, 103, 121, 121, 132, 132, 148, 148, 155, 155, 162, 162, 177, 177, 190, 190, 196, 196, 209, 209, 236, 236, 253, 253, 268, 268, 273, 273, 276, 276, 282, 282, 317, 317, 322, 322, 324, 324, 341, 341, 344, 344, 370, 370, 385, 385, 408, 408, 409, 409, 410, 410, 450, 450, 458, 458, 522, 522, 539, 539, 580, 580, 594, 594]}, "(0, ζ, 0)": {"ζ = 0": [0, 0, 0, 53, 57, 59, 70, 71, 72, 73, 77, 80, 85, 85, 87, 91, 95, 97, 99, 100, 107, 109, 118, 120, 126, 136, 140, 141, 156, 158, 159, 173, 173, 179, 184, 189, 190, 193, 209, 225, 241, 254, 256, 256, 261, 263, 266, 272, 273, 274, 284, 289, 290, 311, 315, 318, 329, 330, 340, 342, 342, 361, 364, 389, 390, 393, 404, 408, 409, 410, 410, 414, 450, 455, 457, 459, 518, 525, 532, 536, 574, 582, 589, 601], "ζ = 1/4": [57, 64, 72, 77, 81, 81, 89, 94, 97, 99, 104, 109, 110, 114, 120, 121, 123, 128, 130, 130, 132, 135, 144, 145, 150, 151, 156, 158, 159, 161, 163, 170, 175, 177, 182, 185, 189, 193, 200, 203, 248, 249, 256, 259, 269, 274, 276, 284, 296, 300, 309, 310, 314, 317, 318, 323, 334, 335, 341, 352, 353, 358, 371, 372, 386, 386, 390, 397, 398, 415, 417, 420, 425, 434, 434, 435, 521, 529, 530, 541, 549, 551, 557, 563], "ζ = 1/2": [80, 80, 86, 86, 91, 91, 91, 91, 107, 107, 112, 112, 118, 118, 123, 123, 126, 126, 126, 126, 150, 150, 154, 154, 165, 165, 166, 166, 175, 175, 194, 194, 197, 197, 199, 199, 210, 210, 215, 215, 259, 259, 270, 270, 272, 272, 275, 275, 301, 301, 303, 303, 318, 318, 332, 332, 347, 347, 352, 352, 363, 363, 367, 367, 374, 374, 389, 389, 398, 398, 406, 406, 419, 419, 431, 431, 520, 520, 520, 520, 529, 529, 537, 537]}, "(0, 0, ζ)": {"ζ = 0": [0, 0, 0, 53, 57, 59, 70, 72, 72, 73, 77, 80, 85, 85, 87, 91, 95, 97, 99, 100, 107, 109, 118, 124, 126, 136, 140, 141, 156, 158, 167, 173, 173, 179, 184, 189, 190, 193, 209, 225, 234, 241, 254, 256, 256, 263, 266, 272, 273, 274, 284, 289, 290, 311, 315, 319, 329, 330, 340, 342, 342, 361, 364, 370, 389, 404, 408, 409, 410, 410, 411, 414, 449, 455, 457, 459, 504, 518, 533, 536, 574, 589, 601, 601], "ζ = 1/4*": [19, 21, 36, 51, 53, 60, 67, 72, 76, 78, 80, 80, 84, 85, 85, 89, 91, 91, 97, 101, 106, 107, 114, 122, 125, 135, 145, 148, 149, 164, 167, 171, 178, 179, 184, 186, 189, 194, 215, 225, 236, 242, 249, 254, 258, 265, 267, 272, 272, 272, 285, 289, 294, 307, 316, 318, 322, 338, 340, 341, 341, 358, 364, 366, 397, 405, 408, 408, 409, 410, 411, 413, 451, 454, 457, 458, 508, 518, 535, 536, 576, 586, 602, 603], "ζ = 1/2": [36, 36, 39, 39, 68, 68, 70, 70, 78, 78, 78, 78, 83, 83, 87, 87, 87, 87, 91, 91, 104, 104, 117, 117, 133, 133, 146, 146, 156, 156, 171, 171, 180, 180, 184, 184, 191, 191, 223, 223, 241, 241, 248, 248, 262, 262, 270, 270, 271, 271, 287, 287, 300, 300, 317, 317, 328, 328, 341, 341, 352, 352, 364, 364, 406, 406, 407, 407, 408, 408, 410, 410, 453, 453, 457, 457, 515, 515, 537, 537, 581, 581, 604, 604]}}, "density_of_states": {"bin_width_cm-1": 40, "percent_of_modes": [0, 5, 15, 12, 11, 3, 9, 8, 8, 8, 8, 2, 1, 7, 2, 0]}, "mean_frequency_cm-1": 261, "mean_frequency_by_element_cm-1": {"Sr": 134, "Gd": 140, "O": 354}, "debye_temperature_of_the_mean_frequency_K": 501, "widest_gap_cm-1": 45, "branch_groups": [{"branches": 40, "range_cm-1": [0, 225], "kinetic_energy_percent": {"Gd": 56, "Sr": 29, "O": 15}}, {"branches": 36, "range_cm-1": [234, 459], "kinetic_energy_percent": {"O": 96}}, {"branches": 8, "range_cm-1": [504, 604], "kinetic_energy_percent": {"O": 97}}], "zero_point_energy_meV_per_atom": 48.6, "vibrational_free_energy_meV_per_atom": {"50 K": 48, "100 K": 46, "200 K": 33, "298 K": 11, "600 K": -97, "1000 K": -297}, "vibrational_entropy_J_per_K_mol_atoms": {"50 K": 2.1, "100 K": 7.4, "200 K": 17.6, "298 K": 25.6, "600 K": 41.6, "1000 K": 54.0}, "isochoric_heat_capacity_J_per_K_mol_atoms": {"50 K": 4.6, "100 K": 11.0, "200 K": 18.3, "298 K": 21.4, "600 K": 23.9, "1000 K": 24.6}, "isochoric_specific_heat_at_298_K_J_per_g_K": 0.321, "mean_on_site_force_constant_N_per_m": {"Sr": 107, "Gd": 230, "O": 130}, "rms_displacement_along_one_axis_at_298_K_Å": {"Sr": 0.084, "Gd": 0.068, "O": 0.087}, "rms_displacement_along_one_axis_at_0_K_Å": {"Sr": 0.041, "Gd": 0.031, "O": 0.059}, "rms_displacement_by_axis_at_298_K_Å": {"Sr": {"a": 0.086, "b": 0.083, "c": 0.083}, "Gd": {"a": 0.072, "b": 0.062, "c": 0.068}, "O": {"a": 0.094, "b": 0.08, "c": 0.086}}}, "ground_state": {"method": "r²SCAN", "program": "dft", "energy_above_hull_meV_per_atom": 0, "magnetic_order": "antiferromagnetic"}, "notes_on_the_results": {"notes": ["The optical frequencies at Γ are without the shift of the longitudinal modes, which takes none above the highest.", "The zone's boundary is listed only where a wave doubles the cell. The softest mode there has 69% of its kinetic energy on Gd, 18% on Sr and 13% on O, and moves the atoms mostly along a.", "The forces are those of its calculated antiferromagnetic order at 0 K."]}, "run_times": {"this_property": ["r²SCAN single point (28 atoms, 32 k-points, spin-polarised): 1.8 min on 4 vCPUs (AMD EPYC).", "r²SCAN single point, 158 runs (spin-polarised): from 29 s (28 atoms, 32 k-points) to 4.5 min (112 atoms, 8 k-points) on 16 vCPUs, summing to 4.5 h.", "PBEsol single point (28 atoms, 24 k-points, spin-polarised): 84 s on 4 vCPUs (Intel Xeon).", "PBEsol single point (28 atoms, 96 k-points, spin-polarised): 35 s on 16 vCPUs (AMD EPYC).", "PBEsol relaxation (28 atoms, 24 k-points, spin-polarised, 7 steps): 29 s on 16 vCPUs (AMD EPYC).", "PBEsol single point with band energies, 3 runs (28 atoms, 96 k-points, spin-polarised): from 39 s (bands at 4 k-points) to 73 s (bands at 66 k-points) on 16 vCPUs (AMD EPYC), summing to 2.5 min.", "PBEsol DFPT permittivity and Born charges with their ground state (28 atoms, 24 k-points, 128-point k-mesh for the field's response in a reduced basis, spin-polarised): 6.7 min on 16 vCPUs (AMD EPYC).", "phonopy, phonon spectrum and thermal properties from given force constants (28 atoms): 10 s on 4 vCPUs (Intel Xeon).", "phonopy, phonon density of states from given force constants (28 atoms): 2 s on 4 vCPUs (Intel Xeon).", "phonopy, phonon dispersion from given force constants (28 atoms): 2 s on 4 vCPUs (Intel Xeon).", "Together these used 76 vCPU-hours."]}}